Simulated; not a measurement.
{"material": "amorphous Ge₃₀Sb₁₆Te₄₈Se₆", "family": "selector and phase-change alloys", "design": {"base": "Te", "second": "Sb", "second_percent": 16, "third": "Ge", "third_percent": 30, "fourth": "Se", "fourth_percent": 6}, "nominal_atomic_percent": {"Ge": 30.0, "Sb": 16.0, "Se": 6.0, "Te": 48.0}, "method": "One cell of this glass, which learned potentials quenched from the melt and DFT then relaxed. One cell's values scatter about the glass's. The melts were cooled under a load, which was chosen to bring six trial glasses near their measured densities. So fast a quench leaves more disorder than a real glass has, and the composition may really crystallise or unmix. VASP then calculated the cells in r²SCAN+rVV10 at one k-point, without spin. A cell counts as relaxed if no force is over 0.15 eV/Å. A learned potential proposes how the ions follow a strain or a field, and directions in which it slides are pinned. That can leave one cell's modulus a fifth too high. The moduli are Voigt's averages, an upper bound. Neighbours are counted within 0.4 Å of the sum of their covalent radii but not across four-membered rings, and their means are over the atoms. The mean bond length averages each kind of bond's median. The formation energy is from the elements' crystals and molecules, whose runs had their own cutoff and k-meshes, with no correction. The electrons' responses are plain r²SCAN's. The spectrum is of independent electrons on a finer mesh, with the empty bands raised by HSE06's shift. Tauc's line is fitted where α is 100,000 to 400,000 per cm. The index is at 1550 nm, from that spectrum alone. The index leaves out the defects' absorption, below the Tauc gap or under 0.25 eV in r²SCAN. A nearly gapless cell's index can be a fifth from the others'.", "check_against_measurements": {"summary": "Against measurements on chalcogenide films and glasses, this method's mean error, and its root-mean-square error in a change, were: density 3% low and 4% (32 cases, and 1 with no value); Young's modulus 14% low and 20% (32 cases); index 7% high and 11% (18 cases); dielectric constant κ 4% high and 24% (8 cases, and 2 with no value); Tauc gap 22% low and 29% (27 cases). Over amorphous materials of all sorts, they were 1% high and 2% for 50 bond lengths, and 1% high and 13% for 53 coordination numbers. Between like materials the Tauc gap did no better than predicting no change. There were too few cases to judge dielectric constant κ. No formation energy or thermal conductivity was compared.", "properties": {"density": {"bar": "met", "least_change_taken_as_resolved": "10%"}, "Young's modulus": {"bar": "missed, with an error in a change of 20%, against a bar of 13% and 44% for predicting no change", "least_change_taken_as_resolved": "22%"}, "refractive index": {"bar": "missed, with an error in a change of 11%, against a bar of 3.5% and 22% for predicting no change", "least_change_taken_as_resolved": "13%"}, "mean bond length": {"bar": "missed, with an error in a change of 2.7% among films, against a bar of 2% and 22% for predicting no change", "least_change_taken_as_resolved": "4%"}, "mean coordination number": {"bar": "missed, with an error in a change of 13% (15% among films), against a bar of 10% and 69% for predicting no change", "least_change_taken_as_resolved": "17%"}}, "failed": {"Tauc gap, between like materials": "an error in a change of 29%, against a bar of 9% and 24% for predicting no change"}}, "atoms_in_the_cell": {"Ge": 30, "Sb": 16, "Se": 6, "Te": 48}, "density_g_per_cm3": 5.506, "youngs_modulus_gpa": 23.113, "mean_coordination": 2.8, "mean_bond_length_angstrom": 2.727, "formation_energy_ev_per_atom": 0.029, "static_dielectric_constant": 36.446, "refractive_index": 4.741, "tauc_gap_ev": 0.578, "bulk_modulus_gpa": 17.812, "shear_modulus_gpa": 9.002, "electronic_dielectric_constant": 16.98, "hse06_gap_between_levels_at_gamma_ev": 0.771, "failures": [], "structure_from_the_learned_potential": {"cubic_cell_side_angstrom": 14.553, "positions_angstrom": {"Ge": [[10.391, 3.962, 10.62], [5.095, 2.055, 10.259], [7.257, 5.233, 13.891], [1.456, 2.677, 9.807], [14.381, 3.168, 11.777], [8.054, 12.73, 10.633], [9.175, 12.958, 7.362], [12.551, 12.518, 11.73], [12.917, 7.898, 0.913], [3.669, 5.614, 9.537], [11.151, 14.322, 8.291], [2.175, 8.773, 8.576], [6.534, 0.691, 13.766], [12.848, 6.976, 11.556], [5.804, 11.037, 8.397], [10.504, 1.798, 3.023], [3.453, 3.118, 6.667], [9.266, 3.693, 3.969], [13.29, 1.007, 5.787], [12.842, 9.594, 12.881], [0.499, 13.845, 8.63], [7.789, 13.183, 14.294], [7.1, 0.723, 4.995], [8.616, 14.223, 3.147], [7.553, 1.166, 10.044], [9.065, 5.628, 11.978], [14.018, 13.232, 5.469], [0.915, 14.154, 2.477], [6.734, 8.093, 11.629], [9.47, 2.02, 0.555]], "Sb": [[4.145, 8.028, 0.33], [1.012, 9.097, 12.777], [3.701, 8.45, 10.738], [3.316, 7.671, 6.433], [10.462, 7.194, 3.941], [2.16, 2.413, 3.088], [5.649, 5.265, 3.046], [13.729, 7.079, 6.797], [4.205, 13.18, 3.277], [7.728, 9.833, 4.183], [9.75, 6.639, 7.706], [2.143, 11.701, 13.3], [10.171, 8.763, 13.651], [3.0, 10.298, 5.309], [12.708, 3.064, 1.956], [1.134, 1.858, 13.743]], "Se": [[14.429, 8.317, 8.964], [7.325, 3.129, 5.243], [4.737, 0.864, 4.561], [6.561, 5.586, 11.395], [12.687, 11.805, 13.968], [12.464, 10.453, 10.628]], "Te": [[2.525, 11.293, 7.909], [10.889, 4.807, 5.759], [5.463, 4.363, 7.991], [7.359, 7.972, 14.383], [3.897, 11.33, 11.122], [1.978, 13.874, 5.399], [3.485, 3.783, 11.537], [10.737, 1.01, 5.561], [5.642, 8.335, 8.525], [8.787, 5.513, 2.141], [6.902, 14.362, 7.498], [12.972, 12.22, 7.694], [4.952, 8.045, 3.018], [4.546, 0.197, 12.242], [12.197, 5.377, 9.394], [0.794, 8.339, 4.869], [6.882, 12.395, 2.084], [9.611, 12.02, 4.927], [3.21, 0.026, 1.046], [9.26, 2.7, 8.669], [12.975, 6.249, 3.011], [7.585, 7.488, 5.791], [14.155, 3.074, 4.436], [12.92, 12.001, 3.472], [9.403, 7.97, 10.748], [1.283, 4.078, 0.94], [11.382, 8.724, 6.661], [3.039, 4.839, 4.368], [4.001, 10.884, 0.711], [11.423, 6.139, 13.825], [10.803, 9.493, 1.875], [1.231, 8.01, 0.776], [13.52, 0.612, 0.556], [0.541, 5.636, 12.158], [3.23, 0.803, 8.837], [13.644, 1.687, 8.289], [5.836, 11.336, 5.672], [8.11, 2.351, 12.57], [10.481, 13.974, 10.962], [0.197, 13.827, 11.305], [7.887, 11.13, 12.77], [6.95, 1.738, 1.593], [0.794, 11.487, 2.187], [10.167, 13.966, 0.276], [1.568, 4.669, 8.044], [8.614, 10.805, 8.754], [11.88, 2.558, 12.259], [4.696, 4.74, 0.441]]}}, "structure_relaxed_by_dft": {"cubic_cell_side_angstrom": 14.789, "positions_angstrom": {"Ge": [[10.479, 4.004, 10.78], [5.133, 2.03, 10.518], [7.414, 5.321, 14.276], [1.515, 2.782, 10.028], [14.602, 3.22, 11.98], [8.336, 13.0, 10.835], [9.302, 13.107, 7.4], [12.781, 12.852, 11.746], [13.136, 7.633, 1.203], [3.767, 5.674, 9.438], [11.393, 14.489, 8.149], [2.243, 8.905, 8.744], [6.776, 0.618, 13.938], [13.168, 7.129, 11.563], [5.905, 11.178, 8.712], [10.765, 2.004, 2.921], [3.354, 3.119, 6.723], [9.452, 3.755, 4.019], [13.533, 1.04, 5.797], [12.984, 9.996, 12.998], [0.488, 14.16, 8.671], [8.036, 13.363, 14.57], [7.209, 0.608, 5.01], [8.727, 14.272, 3.214], [7.627, 1.174, 10.273], [9.28, 5.712, 12.278], [14.323, 13.503, 5.51], [0.856, 14.488, 2.46], [6.952, 8.261, 11.85], [9.597, 2.101, 0.597]], "Sb": [[4.466, 8.061, 0.237], [0.82, 9.135, 13.052], [3.786, 8.42, 10.897], [3.185, 7.844, 6.457], [10.397, 7.318, 4.202], [2.231, 2.48, 2.974], [5.701, 5.382, 3.231], [13.926, 7.229, 7.04], [4.174, 13.51, 3.427], [7.543, 9.997, 4.292], [9.933, 6.761, 8.105], [2.12, 11.724, 13.547], [10.62, 8.89, 13.893], [2.969, 10.563, 5.531], [12.991, 3.222, 1.989], [1.132, 1.815, 13.904]], "Se": [[14.679, 8.594, 9.133], [7.54, 3.033, 5.252], [4.859, 0.986, 4.55], [6.79, 5.72, 11.726], [12.874, 12.182, 14.027], [12.561, 10.724, 10.74]], "Te": [[2.584, 11.479, 8.212], [10.915, 4.988, 5.922], [5.478, 4.331, 7.918], [7.358, 8.163, 14.653], [3.979, 11.261, 11.451], [2.075, 14.139, 5.568], [3.542, 3.932, 11.618], [10.984, 0.846, 5.309], [5.692, 8.455, 8.731], [8.87, 5.668, 2.307], [7.053, 14.581, 7.54], [13.296, 12.427, 7.73], [4.819, 8.131, 3.027], [4.73, 0.126, 12.443], [12.324, 5.451, 9.51], [0.648, 8.61, 5.095], [6.904, 12.585, 2.06], [9.617, 11.996, 4.983], [3.21, 14.756, 1.065], [9.406, 2.615, 8.85], [13.013, 6.164, 3.322], [7.793, 7.693, 5.932], [14.435, 3.105, 4.481], [13.132, 12.261, 3.563], [9.671, 8.094, 11.051], [1.346, 4.064, 0.798], [11.52, 8.789, 6.933], [2.994, 4.885, 4.343], [3.862, 10.919, 0.821], [11.842, 6.245, 14.048], [11.526, 9.615, 1.828], [0.861, 8.235, 0.943], [13.736, 0.674, 0.581], [0.585, 5.705, 12.152], [3.189, 0.931, 9.04], [13.824, 1.759, 8.311], [5.787, 11.502, 5.937], [8.176, 2.416, 12.671], [10.778, 14.299, 10.851], [0.265, 14.025, 11.353], [8.465, 11.362, 12.971], [7.089, 1.704, 1.549], [0.773, 11.824, 2.241], [10.374, 14.289, 0.318], [1.503, 4.702, 8.193], [8.733, 11.037, 8.95], [12.102, 2.715, 12.461], [4.863, 4.897, 0.569]]}}, "run_times": ["melt and quench on a learned NEP in LAMMPS, and an anneal on PET-MAD-S 1.6, 6 runs (100 atoms): 755 to 1,022 s each on 4 vCPUs (Intel Xeon).", "r²SCAN+rVV10 relaxation in VASP, 6 runs (100 atoms): 658 to 2,408 s each on 16 vCPUs (AMD EPYC, Intel Xeon).", "r²SCAN response to a field in VASP, with no result, 2 runs: 84 to 155 s each on 16 vCPUs (AMD EPYC).", "r²SCAN+rVV10 elastic constants in VASP, 6 runs (100 atoms): 660 to 1,759 s each on 16 vCPUs (AMD EPYC, Intel Xeon).", "HSE06 levels in VASP, 4 runs (100 atoms): 155 to 289 s each on 16 vCPUs (AMD EPYC, Intel Xeon).", "r²SCAN optical spectrum in VASP, 4 runs (100 atoms): 432 to 1,335 s each on 16 vCPUs (AMD EPYC, Intel Xeon).", "r²SCAN response to a field in VASP, 2 runs (100 atoms): 1,760 to 3,249 s each on 16 vCPUs (AMD EPYC, Intel Xeon).", "r²SCAN+rVV10 force constants in VASP, 2 runs (100 atoms): 507 to 572 s each on 16 vCPUs (AMD EPYC, Intel Xeon)."]}